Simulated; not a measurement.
{"formula": "InN", "space_group": "F-43m", "property": "point defect", "of": {"defect": "Sn on In's site"}, "method": {"name": "r²SCAN supercell at one k-point, searched from several starting structures in PBEsol, corrected for its size, and set against HSE06's band edges", "program": "VASP 6.6.1, with our DFT code for the band edges and the permittivity, and pydefect 0.10.1 for the correction", "known_error": "Twenty donors' levels were 0.15 eV from measured ones on average, but the seven deeper than 0.1 eV were 0.4 off and the worst 1.4; formation energies were 0.5 eV off for Schottky and Frenkel pairs, nearly all in halides, and a like calculation of neutral oxygen vacancies was 0.8 eV off; those tests had no host whose gap r²SCAN closes."}, "caution": "Some of these results are doubtful; see the notes after them.", "values": {"host_band_gap_eV": 0.47, "stable_charges": [1, 0], "further_charges_may_be_stable": true, "transition_levels": [{"charges": "+1/0", "above_valence_band_eV": 0.46, "below_conduction_band_eV": 0.01, "kind": "shallow donor"}], "formation_energy_with_fermi_level_at_valence_band_top_eV": {"+1": -1.35, "0": -0.89}, "formation_energy_with_fermi_level_in_mid_gap_eV": -1.11, "growth_for_these_energies": {"chemical_potentials_from_elements_at_0_K_eV": {"Sn": 0.0, "In": 0.0}, "in_equilibrium_with": ["elemental In", "elemental Sn"]}}, "structure": {"cell": {"a": 4.999}, "sites": [["In", "4a", 0, 0, 0], ["N", "4c", 0.25, 0.25, 0.25]], "relaxed_in": "r²SCAN", "starting_structure": "a calculated one from the Open Quantum Materials Database"}, "ground_state": {"method": "r²SCAN", "program": "our DFT code", "energy_above_hull_meV_per_atom": 13, "magnetic_order": "none"}, "notes_on_the_results": {"notes": ["Its formation energy is below zero at every Fermi level, so either the crystal takes up this defect in bulk, or a competing phase that would limit it isn't listed.", "Charges from +1 to −1 were calculated, in a supercell of 54 atoms whose images lie 10.6 Å apart. There, at one mean-value k-point, away from Γ, VASP relaxed nine defect structures with PBEsol, and then, with r²SCAN, the best at each charge that the defect held. A relaxation stops, often at its first step in the second functional, once it is predicted to gain under 4 meV more in the first or 8 meV in the second, and that gain is counted. One that runs out of steps may have up to 50 meV left. The size correction (after Kumagai and Oba) uses a static permittivity of 12.7, from our DFT code's perturbation theory with r²SCAN. That functional gives this crystal next to no gap, so the permittivity is a rough one, from a coarse k-mesh that avoids the points of high symmetry, and with the response to a field in HSE06.", "Aligned by the mean electrostatic potential, HSE06's valence-band top lies 0.46 eV below r²SCAN's, and its conduction-band bottom level with r²SCAN's, whose gap is 0.00 eV with the supercell's settings. Since its bands meet or nearly do, r²SCAN's edges needn't be the same states as HSE06's, so whatever rests on them is rough. Unless it is said below, a deep level stays put while those edges move, so its depth changes by that edge's shift.", "The level (+1/0) is shallow: no deeper state of its electron was found by a search that began in PBEsol, and a hydrogen-like model with a calculated band mass of 0.065 free-electron masses binds it by under 0.01 eV.", "At a charge of +1, it has 4 N at 2.10 Å, where In had 4 N at 2.16 Å.", "By these energies the crystal can't form from N₂ at 1000 K and 1 bar (−1.03 eV for N), so the growth that needs the least of that gas is taken, whether or not it is the best.", "At a charge of −1 the extra electrons spread widely from each of the search's usual starting structures that settled in PBEsol, whose conduction band lies too low. So three distorted starting structures were relaxed again at a k-point where that band lies 0.83 eV higher. None gave a settled structure with those electrons localised in the gap. A DX centre isn't ruled out.", "With so narrow a gap in r²SCAN the bands are far from parabolic, so the band mass is rough, and so is a shallow level's depth. Only the nearest neighbours are listed, so longer bonds may be left out.", "The remaining notes are on the crystal's structure and ground state.", "The crystal lies 13 meV per atom above another structure of this formula, a measured one (COD 1010169) in space group P6_3mc.", "The ground state's bands, in r²SCAN, touch or overlap only slightly, and that functional can close a real gap."]}, "run_times": {"this_property": ["Our DFT code, r²SCAN single point, 2 runs (2 atoms): 3 s (7×7×7 k-mesh) and 6 s (19×19×19 k-mesh) on 4 vCPUs (AMD EPYC).", "Our DFT code, HSE06 single point (2 atoms, 8×8×8 k-mesh): 4 s on 16 vCPUs (AMD EPYC).", "Our DFT code, HSE06 single point with band energies (2 atoms, 8×8×8 k-mesh, bands at 2 k-points): 9 s on 16 vCPUs (AMD EPYC).", "Our DFT code, r²SCAN single point with band energies (2 atoms, 8×8×8 k-mesh, bands at 4 k-points): 4 s on 4 vCPUs (AMD EPYC).", "Our DFT code, r²SCAN DFPT permittivity and Born charges with their ground state, stopped by an error (2 atoms, 6×6×6 k-mesh): 2 s on 16 vCPUs (AMD EPYC).", "Our DFT code, HSE06 DFPT permittivity and Born charges with their ground state (2 atoms, 6×6×6 k-mesh): 2.7 min on 16 vCPUs (Intel Xeon).", "Our DFT code, r²SCAN DFPT Γ-point phonons with their ground state (2 atoms, 6×6×6 k-mesh): 13 s on 4 vCPUs (AMD EPYC).", "pydefect, finite-size charge corrections, 8 runs: 2 s each on 4 vCPUs, summing to 16 s.", "Its runs, timed or not, include those on the perfect crystal, and any on an element, but not those behind its hull of competing phases."]}}